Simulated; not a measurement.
{"formula": "YPdPt2Ge2", "space_group": "P-3m1", "property": "relaxed structure and formation energy", "method": {"name": "r²SCAN", "program": "our DFT code", "known_error": "On alloys and other crystals with few anions or none in our tests, it missed measured formation enthalpies by 0.05 eV per atom and volumes by 1.5% on average. Its competing phases and elements may have used any of our builds. Put on one zero, their energies agreed within 0.13 meV per atom in nine of ten, but about one magnetic run in fifty ended in another state."}, "notes": ["A learned potential took the relaxation's first steps, and DFT finished it. No distortion of lower symmetry was looked for, except any that an order of spins or orbitals brings, so the crystal may be unstable against one.", "The values with spin–orbit coupling rest on a further run, with no atom moved. All the others leave it out. In our tests on six compounds, our DFT code and VASP differed by 0.01 eV per atom on average in the coupling's effect on the formation energy.", "The hull is built from a list of measured and predicted phases of these elements, in the same method. Most of those were relaxed by a learned potential and then loosely by DFT, which in a few left the potential's cell as it was.", "In our tests the cohesive energies of 22 transition metals missed by 0.4 eV per atom on average, and a compound carries its elements' errors in proportion.", "The states at the Fermi level are averaged over about 0.1 eV.", "The formation energy is relative to hcp Y (ferromagnetic in r²SCAN, unlike the real metal; the moments lower that metal by about 40 meV per Y atom), fcc Pd (ferromagnetic in r²SCAN, unlike the real metal; the moments lower that metal by about 10 meV per Pd atom), fcc Pt and diamond Ge.", "Our list of phases has no other structure of this formula, so none was compared."], "values": {"formation_energy_eV_per_atom": -0.864, "energy_above_hull_meV_per_atom": 29, "cohesive_energy_eV_per_atom": 5.42, "band_gap_eV": 0.0, "states_at_fermi_level_per_eV_per_atom": 0.37, "unenhanced_sommerfeld_coefficient_mJ_per_K2_per_mol_of_atoms": 0.86, "density_g_per_cm3": 11.44, "volume_Å3_per_atom": 17.67, "magnetic_order": "none", "formation_energy_with_spin_orbit_eV_per_atom": -0.846, "band_gap_with_spin_orbit_eV": 0.0, "states_at_fermi_level_with_spin_orbit_per_eV_per_atom": 0.35, "dimensions_of_bonding": 3, "is_polar": false, "nearest_neighbours_Å": {"Pt–Ge": 2.47, "Pd–Ge": 2.8, "Y–Pt": 3.14}, "neighbours": {"Y": "6 Pt at 3.14 Å, 6 Ge at 3.19 Å and 2 Pd at 3.35 Å", "Pd": "6 Ge at 2.80 Å, 6 Pt at 2.85 Å and 2 Y at 3.35 Å", "Pt": "4 Ge (3 at 2.47 and 1 at 2.74 Å), 3 Pd at 2.85 Å and 3 Y at 3.14 Å", "Ge": "4 Pt (3 at 2.47 and 1 at 2.74 Å), 3 Pd at 2.80 Å and 3 Y at 3.19 Å"}, "shortest_distances_of_other_pairs_Å": {"Ge–Ge": 3.62, "Pt–Pt": 3.75}, "lowest_mixture_of_other_formulas": [{"formula": "YPt2Ge2", "space_group": "P2_1/c", "share_of_atoms": 0.417, "formation_energy_eV_per_atom": -0.951, "structure_is_by_analogy": true}, {"formula": "YPt2Ge", "space_group": "Pnma", "share_of_atoms": 0.333, "formation_energy_eV_per_atom": -1.101, "structure_is_by_analogy": true}, {"formula": "Pd2Ge", "space_group": "P-62m", "share_of_atoms": 0.25, "formation_energy_eV_per_atom": -0.522, "structure_is_from": "the Materials Project"}], "energy_above_that_mixture_meV_per_atom": 29}, "structure": {"cell": {"a": 4.277, "c": 6.694}, "sites": [["Y", "1a", 0, 0, 0], ["Pd", "1b", 0, 0, 0.5], ["Pt", "2d", "1/3", "2/3", 0.2887], ["Ge", "2d", "1/3", "2/3", 0.6975]], "relaxed_in": "r²SCAN", "before_relaxation": {"source": "a calculated one from the Alexandria database", "space_group": "P-3m1", "cell": {"a": 4.334, "c": 6.624}, "sites": [["Y", "1a", 0, 0, 0], ["Pd", "1b", 0, 0, 0.5], ["Pt", "2d", "1/3", "2/3", 0.287], ["Ge", "2d", "1/3", "2/3", 0.7001]]}}, "notes_on_the_results": {"notes": ["No lower state came from starting with parallel or opposed spins."]}, "run_times": {"relaxation_and_ground_state": ["The learned potential PET-MAD, first guess at the structure, which DFT may not use (6 atoms): 13 s on 4 vCPUs (Intel Xeon).", "Our DFT code, r²SCAN single point, 8 runs: from 7 s (6 atoms, 384 k-points, light settings) to 15 s (6 atoms, 972 k-points) on 4 vCPUs (AMD EPYC), summing to 89 s.", "Our DFT code, r²SCAN single point, 2 runs (12 atoms, spin-polarised, light settings): 14 s (192 k-points) and 20 s (256 k-points) on 16 vCPUs (AMD EPYC).", "Our DFT code, r²SCAN relaxation (6 atoms, 450 k-points, 6 steps): 16 s on 4 vCPUs (AMD EPYC).", "Our DFT code, r²SCAN single point with band energies (6 atoms, 450 k-points, bands at 254 k-points): 18 s on 4 vCPUs (AMD EPYC).", "Our DFT code, r²SCAN single point with density of states (6 atoms, 240 k-points, 1,920-point k-mesh for the density of states): 10 s on 4 vCPUs (AMD EPYC).", "Our DFT code, r²SCAN+SOC single point with density of states (6 atoms, 240 k-points, 1,920-point k-mesh for the density of states): 18 s on 16 vCPUs (AMD EPYC).", "Together these used 24 vCPU-minutes."]}}